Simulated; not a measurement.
{"formula": "Rb2PtRh2S4", "space_group": "Fmmm", "property": "band gap", "method": {"name": "HSE06, without phonons or spin–orbit coupling", "program": "dft", "known_error": "In our one test on a magnet of a 4d or 5d metal HSE06's gap was about 2 eV wider than the measured one, and in 44 magnetic insulators of 3d metals it missed by 0.7 eV on average."}, "notes": ["Whether the gap is direct is judged in the zone of the magnetic cell, which is twice as large as the crystal's primitive cell and folds its bands.", "HSE06 with spin–orbit coupling isn't set up here for magnets.", "Spin–orbit coupling, which is left out, may change this gap.", "An atomic sphere holds only a third to three quarters of a 4d or 5d ion's spin.", "The remaining notes are on the crystal's structure and ground state.", "The magnetic orders were compared without spin–orbit coupling, which is strong on Rh, and can change which is lowest.", "r²SCAN can give a metal moments that are too large, or that the real one lacks, and can choose the wrong order."], "caution": "Some of these results are doubtful; see the notes after them.", "values": {"band_gap_eV": 0.84, "gap_type": "indirect", "least_direct_gap_eV": 1.13, "band_gap_with_spin_orbit_eV": null, "sizes_of_the_largest_moments_within_atomic_spheres_μB": {"Rh": 0.71}}, "structure": {"cell": {"a": 6.016, "b": 10.63, "c": 13.681}, "sites": [["Rb", "8i", 0, 0, 0.3431], ["Pt", "4a", 0, 0, 0], ["Rh", "8e", 0.25, 0.25, 0], ["S", "16m", 0, 0.1653, 0.1138]], "relaxed_in": "r²SCAN", "starting_structure": "a calculated one from the Open Quantum Materials Database"}, "ground_state": {"method": "r²SCAN", "program": "dft", "energy_above_hull_meV_per_atom": 48, "band_gap_eV": 0.0, "band_gap_with_spin_orbit_eV": 0.0, "magnetic_order": "antiferromagnetic", "kind_of_order_is_decided_in_this_method": false}, "notes_on_the_results": {"notes": ["HSE06 can hold up moments and open a false gap in a compound of a 4d or 5d metal that is really a metal, as many ruthenates and molybdates are.", "The structure was relaxed as a metal's, since r²SCAN leaves it no gap.", "The remaining notes are on the crystal's structure and ground state.", "The magnetic order is undecided, since the lowest states are too close to rank with confidence."]}, "run_times": {"this_property": ["HSE06 single point with band energies, 3 runs (18 atoms, 50 k-points, bands at 7 k-points, spin-polarised): 55 to 82 s each on 32 vCPUs (Intel Xeon), summing to 3.3 min.", "PBEsol+U single point, 2 runs (18 atoms, 12 k-points, spin-polarised): 19 to 22 s each on 4 vCPUs (Intel Xeon).", "PBEsol+U search for the lowest filling of the orbitals (18 atoms, 12 k-points, spin-polarised, light settings): 2.2 min on 4 vCPUs (Intel Xeon).", "Together these used 2.0 vCPU-hours."]}}